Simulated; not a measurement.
{"formula": "ScZr9Al2", "space_group": "P4/mmm", "property": "orbital make-up of the electronic states", "method": {"name": "r²SCAN, with Löwdin's projections of the states", "program": "our DFT code", "known_error": "In our tests on 61 crystals, our DFT code and VASP agreed within 0.05 eV on a centre and 1 point on a share nine times in ten, but another choice of orbitals often changes a share by 10 to 60% of itself, and typically moves a centre by 0.1 eV, or by 0.3 for an early metal's d and 0.7 for a metal's p."}, "notes": ["Our DFT code projects the states on free atoms' orbitals, made orthogonal by Löwdin's method, and our own script averages over energy, so counts and shares are approximate.", "A shell's centre is the mean energy of the middle 80% of its filled states, over all its element's atoms, and its marks are the means around their 10% and 90% points. Its count includes its share of the bonds, so a formally empty shell has one too.", "Energies are from the Fermi level, and states are counted down to −17 eV. A shell may have gaps between its marks, so its centre is a mean and needn't be a level. Weight in a distant band can pull a mark far out, and the centre too.", "Densities of states are of both spins, and are converged to about 5%, except beside narrow peaks and in dips. Those at the Fermi level are averaged over about 0.1 eV, so beside a steep edge they take in its tail.", "The rest of the states lies in shells that aren't named, such as most elements' outer s, or in no orbital, as between the atoms. Most metals' empty p shells aren't projected on, so their neighbours' counts and shares take in part of that weight.", "The d shell of Sc is wide enough to take in part of the neighbours' states, so its weight in the filled states and at the Fermi level can be too high."], "structure": {"cell": {"a": 4.436, "c": 13.317}, "sites": [["Sc", "1a", 0, 0, 0], ["Zr", "1c", 0.5, 0.5, 0], ["Zr", "2e", 0, 0.5, 0.5], ["Zr", "2h", 0.5, 0.5, 0.3391], ["Zr", "4i", 0, 0.5, 0.1746], ["Al", "2g", 0, 0, 0.3365]], "relaxed_in": "r²SCAN", "starting_structure": "a calculated one from the Alexandria database"}, "values": {"filled_shells": {"Sc 3d": {"electrons_per_atom": 1.7, "centre_eV": -1.2, "lower_mark_eV": -2.4, "upper_mark_eV": -0.2}, "Zr 4d": {"electrons_per_atom": 3.1, "centre_eV": -1.41, "lower_mark_eV": -3.0, "upper_mark_eV": -0.3}, "Al 3p": {"electrons_per_atom": 2.4, "centre_eV": -2.23, "lower_mark_eV": -3.7, "upper_mark_eV": -0.8}}, "states_at_the_fermi_level_per_eV_per_atom": 1.04, "mean_states_per_eV_per_atom_in_ranges_from_the_fermi_level": {"−1.5 to 0 eV": 1.09, "−0.3 to 0 eV": 1.01, "0 to 0.3 eV": 0.94, "0 to 1.5 eV": 1.05}, "shares_at_the_fermi_level_percent": {"Zr 4d": 74, "Sc 3d": 7, "Al 3p": 6, "the rest": 13}, "states_at_the_fermi_level_per_eV_per_atom_of_its_element": {"Sc 3d": 0.9, "Zr 4d": 1.03, "Al 3p": 0.38}}, "ground_state": {"method": "r²SCAN", "program": "our DFT code", "energy_above_hull_meV_per_atom": 39, "magnetic_order": "none"}, "notes_on_the_results": {"notes": ["Within 1.5 eV of the Fermi level the density of states, per eV and atom and averaged over about 0.1 eV, is highest (1.52) at +0.60 eV. It stays above half of that from −1.98 to +1.43 eV, which reaches beyond those 1.5 eV. Within 1.5 eV of the Fermi level it is lowest (0.65) at the upper end of that range."]}, "run_times": {"this_property": ["Our DFT code, r²SCAN single point with density of states (12 atoms, 192 k-points, 1,125-point k-mesh for the density of states): 15 s on 16 vCPUs (AMD EPYC)."]}}